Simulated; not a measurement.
{"formula": "LaSeF", "space_group": "P6_3/mmc", "property": "point defect", "of": {"defect": "Se on F's site"}, "method": {"name": "HSE06 supercell at one k-point, with the atoms held where r²SCAN left them after a search in PBEsol, and corrected for its size", "program": "VASP 6.6.1, with our DFT code for the band gap and the permittivities, and pydefect 0.10.1 for the correction", "known_error": "This sort of defect wasn't checked systematically, but donors' levels deeper than 0.1 eV were 0.3 eV from measured ones on average, and anion vacancies' 0.5 eV."}, "notes": ["Charges from +3 to −1 were calculated, in a supercell of 48 atoms whose images lie 11.0 Å apart. There, at one mean-value k-point, away from Γ, VASP relaxed 17 defect structures with PBEsol, and then, with r²SCAN, the best at each charge that the defect held. A relaxation stops, often at its first step in the second functional, once it is predicted to gain under 4 meV more in the first or 8 meV in the second, and that gain is counted. One that runs out of steps may have up to 50 meV left. The size correction (after Kumagai and Oba) uses a static permittivity of 18 to 21 by axis.", "Only the nearest neighbours are listed, so longer bonds may be left out.", "The remaining notes are on the crystal's structure and ground state.", "The gap in r²SCAN is typically 20 to 30% too narrow, by our tests."], "caution": "Some of these results are doubtful; see the notes after them.", "structure": {"cell": {"a": 4.223, "c": 8.247}, "sites": [["La", "2c", "1/3", "2/3", 0.25], ["Se", "2a", 0, 0, 0], ["F", "2d", "1/3", "2/3", 0.75]], "relaxed_in": "r²SCAN", "starting_structure": "a calculated one from the Materials Project"}, "values": {"host_band_gap_eV": 2.63, "stable_charges": [3, 2, 1, -1], "transition_levels": [{"charges": "+3/+2", "above_valence_band_eV": 0.53, "below_conduction_band_eV": 2.1}, {"charges": "+2/+1", "above_valence_band_eV": 0.54, "below_conduction_band_eV": 2.09}, {"charges": "+1/-1", "above_valence_band_eV": 1.59, "below_conduction_band_eV": 1.04}]}, "ground_state": {"method": "r²SCAN", "program": "our DFT code", "energy_above_hull_meV_per_atom": 0, "magnetic_order": "none"}, "notes_on_the_results": {"notes": ["VASP then ran HSE06 on five of the defect's structures and on the perfect cell, with the atoms held. Those are the states that were stable in r²SCAN or might become so, and the hybrid hasn't tested any other charge. The valence-band top is the perfect cell's highest level, moved by r²SCAN's step from its k-point to the true top, and the gap of 2.6 eV is HSE06's by our DFT code.", "As the Fermi level rises through the gap, the defect's charge goes from +3 to +2, then +1, then −1. (+3/+2) lies 0.53 eV above the valence-band top and 2.10 eV below the conduction-band bottom. (+2/+1) lies 0.54 eV above the valence-band top and 2.09 eV below the conduction-band bottom. (+1/−1) lies 1.59 eV above the valence-band top and 1.04 eV below the conduction-band bottom. It takes more than one electron at once (negative U), and there the charge 0 lies 0.27 eV higher.", "Counting from the valence-band top, the study from r²SCAN's energies, in the same gap, has (+3/+2) at 0.50 eV; (+2/+1) at 0.60 eV; (+1/−1) at 1.47 eV.", "At a charge of −1, it has 4 La at 2.78 to 3.07 Å and 3 Se at 3.13 Å, where F had 3 La at 2.44 Å and 3 Se at 3.19 Å, and lies 0.8 Å off the site. At a charge of +1, it has 1 Se at 2.30 Å, where F had 3 La at 2.44 Å (of which 3 La are now 2.90 to 3.79 Å away), and lies 1.8 Å off the site, and one Se atom has moved 0.7 Å away from the defect's site. At a charge of +2, with one unpaired electron and 73% of the atoms' spin on three Se, it has 2 Se at 2.37 to 2.73 Å, where F had 3 La at 2.44 Å (of which 3 La are now 2.96 to 3.51 Å away), and lies 1.7 Å off the site. At a charge of +3, it has 3 Se at 2.53 Å and 1 La at 2.91 Å, where F had 3 La at 2.44 Å (of which 3 La are now 3.25 to 3.28 Å away), and lies 1.7 Å off the site.", "Much of the conduction-band bottom lies on La, whose 4f levels r²SCAN misplaces, so the defect's levels are less sure than usual.", "The charge +2 is stable by only 0.01 eV, which is within this method's error, so it may not be stable at all. HSE06 often makes so wide a gap too narrow, by a few tenths of an eV or, in the widest, by over 2 eV, so levels may lie further from one edge or both than is given, and one just inside the true gap may be missed.", "The remaining notes are on the crystal's structure and ground state.", "Only estimates put some other structures of this formula higher, so one may still be lower. They rest partly on a stored DFT result in our DFT code's r²SCAN+D4, shifted by a fit to the scale of our DFT code's r²SCAN, and partly on structures that a learned potential relaxed, and DFT didn't."]}, "run_times": {"this_property": ["Our DFT code, r²SCAN single point (6 atoms, 108 k-points): 6 s on 4 vCPUs (AMD EPYC).", "Our DFT code, HSE06 single point (6 atoms, 108 k-points): 20 s on 16 vCPUs (AMD EPYC).", "Our DFT code, r²SCAN single point with band energies (6 atoms, 196 k-points, bands at 4 k-points): 6 s on 4 vCPUs (AMD EPYC).", "Our DFT code, r²SCAN DFPT Γ-point phonons, permittivity and Born charges with their ground state (6 atoms, 196 k-points, further k-points of its own for the field's response): 24 s on 16 vCPUs (AMD EPYC).", "pydefect, finite-size charge corrections, 22 runs: 2 to 3 s each on 4 vCPUs, summing to 47 s.", "Its runs, timed or not, include those on the perfect crystal, and the semilocal search for the defect's structures."]}}